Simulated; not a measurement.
{"formula": "Ag2AsPS4", "space_group": "P1", "property": "infrared spectrum", "method": {"name": "r²SCAN+rVV10, from the harmonic vibrations at Γ and the Born charges, with the response to a field in r²SCAN", "program": "our DFT code", "known_error": "In our tests of r²SCAN on 200 measured infrared and Raman lines of 41 crystals, half of the frequencies were within 1.6% and nine in ten within 7%, soft ones worst, but no intensity was compared with a measurement."}, "notes": ["By symmetry, the optical modes are 21A, seen in both Raman and infrared spectra.", "Only a few kinds of bond are examined in naming a mode's motion, so it may also stretch others.", "The lines are at their harmonic, transverse frequencies. Stability away from Γ wasn't calculated. Intensities are areas, averaged over directions and for a mole of the formula as it's written. A relative one has the largest as 100. Only the main shares of the kinetic energy are given.", "The remaining notes are on the crystal's structure and ground state.", "r²SCAN+rVV10 puts Cu's and Ag's filled d levels too high, so such a compound's gap is typically 0.6 to 1.1 eV too narrow, and can close."], "caution": "The crystal's structure or ground state is in some doubt; see the notes after the results.", "structure": {"cell": {"a": 5.566, "b": 5.547, "c": 5.979, "alpha": 91.21, "beta": 91.52, "gamma": 98.86}, "sites": [["Ag", "1a", 0, 0, 0], ["Ag", "1a", -0.0193, 1.0063, 0.497], ["As", "1a", 0.3631, 0.6145, 0.8093], ["P", "1a", 0.5843, 0.3532, 0.311], ["S", "1a", 0.2529, 0.4004, 0.1273], ["S", "1a", 0.3931, 0.2526, 0.6141], ["S", "1a", 0.6231, 0.9923, 0.2357], ["S", "1a", 0.975, 0.6401, 0.7444]], "relaxed_in": "r²SCAN+rVV10", "starting_structure": "a calculated one from the Alexandria database"}, "values": {"infrared_active_lines": 21, "strongest_line_cm-1": 351, "its_intensity_km_per_mol": 273, "total_intensity_km_per_mol": 1490, "highest_polar_longitudinal_frequency_cm-1": 499, "lines": [{"frequency_cm-1": 43, "symmetry": "A", "relative_intensity": 1, "raman_active": true, "kinetic_energy": "Ag 79%, S 19%"}, {"frequency_cm-1": 48, "symmetry": "A", "relative_intensity": 0, "raman_active": true, "kinetic_energy": "Ag 84%"}, {"frequency_cm-1": 73, "symmetry": "A", "relative_intensity": 0, "raman_active": true, "kinetic_energy": "Ag 40%, As 32%, S 25%"}, {"frequency_cm-1": 76, "symmetry": "A", "relative_intensity": 1, "raman_active": true, "kinetic_energy": "Ag 48%, S 24%, As 21%"}, {"frequency_cm-1": 86, "symmetry": "A", "relative_intensity": 2, "raman_active": true, "kinetic_energy": "Ag 65%, S 19%, As 15%"}, {"frequency_cm-1": 98, "symmetry": "A", "relative_intensity": 7, "raman_active": true, "kinetic_energy": "Ag 44%, S 33%, P 17%"}, {"frequency_cm-1": 131, "symmetry": "A", "relative_intensity": 4, "raman_active": true, "kinetic_energy": "As 43%, S 32%, Ag 17%"}, {"frequency_cm-1": 162, "symmetry": "A", "relative_intensity": 8, "raman_active": true, "kinetic_energy": "S 45%, P 25%, Ag 23%"}, {"frequency_cm-1": 164, "symmetry": "A", "relative_intensity": 8, "raman_active": true, "kinetic_energy": "S 46%, As 25%, P 24%"}, {"frequency_cm-1": 179, "symmetry": "A", "relative_intensity": 6, "raman_active": true, "kinetic_energy": "S 82%"}, {"frequency_cm-1": 202, "symmetry": "A", "relative_intensity": 6, "raman_active": true, "kinetic_energy": "S 67%, Ag 17%"}, {"frequency_cm-1": 216, "symmetry": "A", "relative_intensity": 34, "raman_active": true, "kinetic_energy": "S 80%"}, {"frequency_cm-1": 222, "symmetry": "A", "relative_intensity": 41, "raman_active": true, "kinetic_energy": "S 76%"}, {"frequency_cm-1": 252, "symmetry": "A", "relative_intensity": 15, "raman_active": true, "kinetic_energy": "S 87%"}, {"frequency_cm-1": 270, "symmetry": "A", "relative_intensity": 31, "raman_active": true, "kinetic_energy": "S 81%"}, {"frequency_cm-1": 324, "symmetry": "A", "relative_intensity": 54, "raman_active": true, "kinetic_energy": "S 83%", "motion": "stretches As–S"}, {"frequency_cm-1": 351, "symmetry": "A", "relative_intensity": 100, "raman_active": true, "kinetic_energy": "S 81%", "motion": "stretches As–S"}, {"frequency_cm-1": 390, "symmetry": "A", "relative_intensity": 67, "raman_active": true, "kinetic_energy": "S 71%, As 26%", "motion": "stretches As–S"}, {"frequency_cm-1": 402, "symmetry": "A", "relative_intensity": 43, "raman_active": true, "kinetic_energy": "S 56%, P 43%", "motion": "stretches P–S"}, {"frequency_cm-1": 432, "symmetry": "A", "relative_intensity": 36, "raman_active": true, "kinetic_energy": "S 52%, P 46%", "motion": "stretches P–S"}, {"frequency_cm-1": 489, "symmetry": "A", "relative_intensity": 79, "raman_active": true, "kinetic_energy": "P 51%, S 49%", "motion": "stretches P–S"}]}, "ground_state": {"method": "r²SCAN+rVV10", "program": "our DFT code", "energy_above_hull_meV_per_atom": 108, "magnetic_order": "none"}, "repeats": [{"of": "the infrared spectrum", "report": ["The force constants were calculated again, by displacements in VASP with r²SCAN+rVV10, on the first calculation's structure, with no atom relaxed again. The highest mode lies at 486 cm⁻¹. The line at 351 cm⁻¹ moves to 351. The strengths rest on Born charges from finite fields in VASP with r²SCAN+rVV10. The strongest line, at 351 cm⁻¹ and of symmetry A, has 279 km/mol for each formula unit. All the infrared modes together have 1486, or 8.15 km/mol for each Å³. The strongest has 19% of the whole spectrum's strength."]}], "notes_on_the_results": {"notes": ["The Born charges, as means over directions and each element's atoms, are 0.84 for Ag, 2.09 for As, 1.63 for P and −1.35 for S. A line's dipole needn't follow from the mean Born charges, since their principal values run from 0.43 to 1.21 for Ag, from 1.00 to 3.24 for As, from 0.38 to 2.80 for P and from −2.65 to −0.49 for S.", "The remaining notes are on the crystal's structure and ground state.", "The crystal's relaxation moved far from the starting structure."]}, "run_times": {"this_property": ["Our DFT code, r²SCAN+rVV10 finite-difference Γ-point phonons with their ground state (8 atoms, 90 k-points): 3.1 min on 16 vCPUs (Intel Xeon).", "Our DFT code, r²SCAN DFPT permittivity and Born charges with their ground state (8 atoms, 90 k-points, further k-points of its own for the field's response): 21 s on 16 vCPUs (AMD EPYC).", "Together these used 55 vCPU-minutes."]}}